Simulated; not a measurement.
{"formula": "Ca2YbSb2", "space_group": "P-3m1", "property": "effective masses", "method": {"name": "r²SCAN+rVV10 without spin–orbit coupling or phonons, as the bare bands' conductivity masses, averaged over each edge's carriers at 300 K", "program": "The DFT code and BoltzTraP2 26.3.1"}, "notes": ["A carrier's mass is the harmonic mean over directions.", "The distance to the next band is the least at one k-point, among the states within 0.1 eV of the edge.", "A density-of-states mass gives the effective density of states at 300 K, and can lie under the conductivity mass where a band isn't parabolic.", "Spin–orbit coupling on its heavy atoms can change the masses markedly.", "The remaining notes are on the crystal's structure and ground state.", "r²SCAN binds trivalent Yb too weakly, by about 0.6 eV for each Yb atom beyond its usual error, and divalent YbCl₂ by 0.4, in our tests against measurement.", "r²SCAN puts ytterbium's filled 4f states too high, so the real gap may be much wider than r²SCAN's.", "With spin–orbit coupling a gap in r²SCAN+rVV10 is usually too narrow, so it needn't be nearer the real one than the gap without."], "caution": "Some of these results are doubtful; see the notes after them.", "structure": {"cell": {"a": 5.091, "c": 7.269}, "sites": [["Ca", "2d", "1/3", "2/3", 0.3362], ["Yb", "1a", 0, 0, 0], ["Sb", "2d", "1/3", "2/3", 0.7833]], "relaxed_in": "r²SCAN+rVV10", "starting_structure": "a guess, made by putting other elements into another crystal's structure, and relaxing or resizing it with learned potentials"}, "values": {"electron_mass_mₑ": 0.48, "electron_masses_by_direction_mₑ": {"in the ab plane": 0.44, "along c": 0.58}, "electron_density_of_states_mass_mₑ": 1.1, "effective_density_of_conduction_states_at_300_K_per_cm3": 2.9e+19, "conduction_bottom_at": "M", "distance_to_the_next_conduction_band_eV": 0.71, "hole_mass_mₑ": 12, "hole_masses_by_direction_mₑ": {"in the ab plane": 12, "along c": 14}, "hole_density_of_states_mass_mₑ": 5.2, "effective_density_of_valence_states_at_300_K_per_cm3": 3e+20, "valence_top_at": "Γ", "distance_to_the_next_valence_band_eV": 0.02}, "ground_state": {"method": "r²SCAN+rVV10", "program": "dft", "energy_above_hull_meV_per_atom": 87, "magnetic_order": "none"}, "notes_on_the_results": {"notes": ["The gap of these bands, 0.12 eV, is well under HSE06's, 1.04, so their edges may be other states than the real ones, or have other shapes.", "r²SCAN+rVV10 puts ytterbium's filled 4f states too high, so the holes here may be theirs where a real crystal's aren't.", "The remaining notes are on the crystal's structure and ground state.", "Spin–orbit coupling takes the ground state's density of states at the Fermi level from 0.00 to 4.69 per eV per atom."], "on_the_method": {"known_error": "We have no test on bands as narrow as its holes', whose masses depend strongly on the functional, and whose real carriers often hop as small polarons."}}, "run_times": {"this_property": ["r²SCAN+rVV10 single point with band energies, 4 runs (5 atoms, 144 k-points): from 12 s (bands at 7 k-points) to 20 s (bands at 164 k-points) on 4 vCPUs (Intel Xeon), summing to 67 s.", "r²SCAN+rVV10 single point with band energies, 2 runs (5 atoms, 144 k-points, bands at 320 k-points): 4 to 8 s each on 16 vCPUs.", "BoltzTraP2, band interpolation and Boltzmann transport (5 atoms, 8 bands, 316 irreducible k-points): 33 s on 4 vCPUs (Intel Xeon).", "Together these used 9.9 vCPU-minutes."]}}